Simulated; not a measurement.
{"formula": "RbLaSeS", "space_group": "R3m", "property": "phonon spectrum", "method": {"name": "harmonic phonons by finite displacements in r²SCAN+rVV10", "program": "The DFT code for the forces and phonopy 4.13 for the interpolation, with our own scripts for the force constants and sums", "known_error": "In our tests of r²SCAN on insulators without moments, the highest optical frequency at Γ, without any longitudinal shift, was typically 1.3% from the measured one (91 crystals) and the entropy at 298 K 1.2% (62), with nine in ten within about 6 and 4%, but one soft polar mode was 30% too low."}, "notes": ["The force constants are from frozen waves at 8 distinct wavevectors, on a superlattice that is at least 17 Å across.", "The LO–TO splitting is from Born charges and ε∞ found by perturbation theory with r²SCAN.", "The optical frequencies at Γ are without the shift of the longitudinal modes.", "The sums over the modes are given whether or not the crystal survives to each temperature, and leave out anharmonicity and thermal expansion.", "An instability between the calculated wavevectors could be missed, as could a weak one to a uniform strain.", "The Debye temperature is that of a Debye spectrum with the same mean frequency, and can lie far from the usual one, which rests on the sound waves.", "The dispersion's lines are in the reciprocal axes of the conventional cell, and run from Γ up to the wave that doubles the primitive cell. A point with * is interpolated, which is least sure for the lowest branches, and can make a real mode imaginary. At ζ = 0 the longitudinal modes have their shift for that direction.", "Wavevectors q are in the reciprocal axes of the conventional cell.", "The remaining notes are on the crystal's structure and ground state.", "The gap in r²SCAN+rVV10 is typically 20 to 30% too narrow, by our tests."], "structure": {"cell": {"a": 4.366, "c": 23.225}, "sites": [["Rb", "3a", 0, 0, 0], ["La", "3a", 0, 0, 0.495], ["Se", "3a", 0, 0, 0.2333], ["S", "3a", 0, 0, 0.7647]], "relaxed_in": "r²SCAN+rVV10", "starting_structure": "a calculated one from the Open Quantum Materials Database"}, "values": {"has_imaginary_modes": false, "highest_frequency_cm-1": 254, "optical_frequencies_at_gamma_cm-1": [72, 72, 112, 123, 123, 167, 177, 177, 222], "highest_longitudinal_frequency_at_gamma_cm-1": 254, "frequencies_at_zone_boundary_cm-1": {"q = (0, 0, 3/2)": [38, 38, 60, 60, 63, 98, 123, 123, 177, 177, 182, 254], "q = (0, 1/2, 1)": [58, 60, 81, 85, 90, 122, 124, 139, 161, 179, 197, 226], "q = (1/2, 0, 1/2)": [63, 74, 78, 85, 89, 117, 124, 139, 161, 179, 197, 228]}, "dispersion_cm-1": {"(ζ, 0, 0)": {"ζ = 0": [0, 0, 0, 72, 72, 112, 123, 141, 167, 177, 222, 254], "ζ = 3/8*": [61, 67, 75, 81, 91, 114, 124, 140, 158, 179, 199, 234], "ζ = 3/4": [40, 45, 73, 75, 90, 108, 124, 145, 155, 178, 212, 230], "ζ = 9/8*": [38, 44, 59, 62, 72, 102, 123, 138, 163, 177, 210, 242], "ζ = 3/2": [58, 60, 81, 85, 90, 122, 124, 139, 161, 179, 197, 226]}, "(ζ, ζ, 0)": {"ζ = 0": [0, 0, 0, 72, 72, 112, 123, 141, 167, 177, 222, 254], "ζ = 1/6*": [46, 63, 74, 78, 96, 100, 126, 146, 152, 181, 206, 238], "ζ = 1/4": [62, 76, 77, 84, 100, 116, 131, 139, 151, 188, 197, 225], "ζ = 1/3*": [70, 75, 78, 85, 112, 117, 135, 137, 145, 192, 194, 220], "ζ = 1/2": [58, 60, 81, 85, 90, 122, 124, 139, 161, 179, 197, 226]}, "(0, 0, ζ)": {"ζ = 0": [0, 0, 0, 72, 72, 123, 123, 127, 175, 177, 177, 254], "ζ = 3/8*": [12, 12, 20, 70, 70, 123, 123, 124, 176, 177, 177, 254], "ζ = 3/4*": [24, 24, 39, 67, 67, 115, 123, 123, 177, 177, 179, 254], "ζ = 9/8*": [34, 34, 55, 62, 62, 104, 123, 123, 177, 177, 181, 254], "ζ = 3/2": [38, 38, 60, 60, 63, 98, 123, 123, 177, 177, 182, 254]}}, "density_of_states": {"bin_width_cm-1": 20, "percent_of_modes": [0, 2, 7, 18, 14, 9, 13, 11, 5, 9, 4, 7, 1]}, "mean_frequency_cm-1": 126, "mean_frequency_by_element_cm-1": {"Rb": 79, "La": 110, "Se": 122, "S": 192}, "debye_temperature_of_the_mean_frequency_K": 241, "widest_gap_cm-1": 0, "zero_point_energy_meV_per_atom": 23.4, "vibrational_free_energy_meV_per_atom": {"50 K": 22, "100 K": 17, "200 K": -9, "298 K": -46, "600 K": -202, "1000 K": -470}, "vibrational_entropy_J_per_K_mol_atoms": {"50 K": 6.0, "100 K": 16.4, "200 K": 31.1, "298 K": 40.6, "600 K": 57.7, "1000 K": 70.4}, "isochoric_heat_capacity_J_per_K_mol_atoms": {"50 K": 10.8, "100 K": 18.8, "200 K": 23.1, "298 K": 24.1, "600 K": 24.7, "1000 K": 24.9}, "isochoric_specific_heat_at_298_K_J_per_g_K": 0.287, "mean_on_site_force_constant_N_per_m": {"Rb": 34, "La": 119, "Se": 75, "S": 72}, "rms_displacement_along_one_axis_at_298_K_Å": {"Rb": 0.131, "La": 0.094, "Se": 0.103, "S": 0.104}, "rms_displacement_along_one_axis_at_0_K_Å": {"Rb": 0.052, "La": 0.037, "Se": 0.045, "S": 0.055}, "rms_displacement_by_axis_at_298_K_Å": {"Rb": {"c": 0.117, "perpendicular to c": 0.138}, "La": {"c": 0.107, "perpendicular to c": 0.087}, "Se": {"c": 0.105, "perpendicular to c": 0.103}, "S": {"c": 0.107, "perpendicular to c": 0.103}}}, "ground_state": {"method": "r²SCAN+rVV10", "program": "dft", "energy_above_hull_meV_per_atom": 4, "magnetic_order": "none"}, "notes_on_the_results": {"notes": ["The zone's boundary is listed only where a wave doubles the cell. The softest mode there has 62% of its kinetic energy on La and 28% on Se, and moves the atoms mostly perpendicular to c. La moves furthest.", "The spectrum has no gap wider than 6 cm⁻¹."]}, "run_times": {"this_property": ["r²SCAN+rVV10 single point, 9 runs (4 atoms, 256 k-points): 10 to 73 s each on 4 vCPUs, summing to 5.1 min.", "r²SCAN+rVV10 single point, 48 runs: from 8 s (8 atoms, 128 k-points) to 85 s (16 atoms, 64 k-points) on 16 vCPUs, summing to 24 min.", "r²SCAN DFPT permittivity and Born charges with their ground state (4 atoms, 108 k-points, further k-points of its own for the field's response): 13 s on 4 vCPUs (AMD EPYC).", "phonopy, phonon spectrum and thermal properties from given force constants (4 atoms): 2 s on 4 vCPUs (AMD EPYC).", "phonopy, phonon density of states from given force constants (4 atoms): 2 s on 4 vCPUs (AMD EPYC).", "phonopy, phonon dispersion from given force constants (4 atoms): 1 s on 4 vCPUs (AMD EPYC).", "Together these used 6.8 vCPU-hours."]}}